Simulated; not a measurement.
{"formula": "TlMnNpCl6", "space_group": "P-31c", "property": "Bader charges", "method": {"name": "r²SCAN+U (U = 1.7 eV on Mn and 1 eV on Np), with Bader's analysis of the density", "program": "our DFT code", "known_error": "In our tests on over 100 crystals, our DFT code's and VASP's mean charges of an element differed by 0.01 e in the median, and by about 0.3 e at most, in perchlorates, where our DFT code's match a calculation with all the electrons."}, "notes": ["A Bader charge is not an oxidation state: in a salt it's usually smaller, and in an alloy it also counts how the atoms share the space.", "Our own script averages the atoms' charges, and gives any maximum of the density on a bond between two like atoms of a non-metal or metalloid to those atoms.", "The values leave out spin–orbit coupling.", "The remaining notes are on the crystal's structure and ground state.", "The ground state's moments on neptunium are the spins alone, without the orbital moments that spin–orbit coupling brings. The real moments on neptunium, and their order, may be quite different, or they may vanish.", "In our tests on five chlorides and bromides, the gap in r²SCAN with a U was up to 1.5 eV too narrow.", "With spin–orbit coupling a gap in r²SCAN+U is usually too narrow, so it needn't be nearer the real one than the gap without.", "r²SCAN+U can choose the wrong magnetic order, or give one to a crystal that really has none."], "caution": "The crystal's structure or ground state is in some doubt; see the notes after the results.", "values": {"mean_charges_e": {"Tl": 0.8, "Mn": 1.47, "Np": 2.12, "Cl": -0.73}, "mean_basin_volumes_Å3": {"Tl": 34.3, "Mn": 11.4, "Np": 21.6, "Cl": 34.4}}, "structure": {"cell": {"a": 6.977, "c": 13.556}, "sites": [["Tl", "2b", 0, 0, 0], ["Mn", "2c", "1/3", "2/3", 0.25], ["Np", "2d", "2/3", "1/3", 0.25], ["Cl", "12i", 0.0225, 0.3809, 0.141]], "relaxed_in": "r²SCAN+U (U = 1.7 eV on Mn and 1 eV on Np)", "starting_structure": "a calculated one from the Alexandria database"}, "ground_state": {"method": "r²SCAN+U", "program": "our DFT code", "energy_above_hull_meV_per_atom": 56, "magnetic_order": "antiferromagnetic", "kind_of_order_is_decided_in_this_method": false}, "notes_on_the_results": {"notes": ["The basins leave out 4% of the cell, where the density is under 0.001 electrons per bohr³.", "The remaining notes are on the crystal's structure and ground state.", "The magnetic order is undecided, since the lowest states are too close to rank with confidence."]}, "run_times": {"this_property": ["Our DFT code, r²SCAN+U single point with Bader charges (18 atoms, 75 k-points, spin-polarised): 37 s on 16 vCPUs (AMD EPYC)."]}}